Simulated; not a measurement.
{"formula": "PdCu3", "space_group": "I4/mmm", "property": "optical response and colour of a metal", "method": {"name": "r²SCAN", "program": "dft", "known_error": "In our tests on 21 metals, its reflectance near 633 nm missed the measured one by 4 percentage points in the median, but by 19 to 28 in copper, TiN and AuAl₂, and in an earlier test by 38 in VN."}, "notes": ["The spectrum is that of independent particles, without local fields or spin–orbit coupling. The free electrons' damping isn't calculated, but taken as 0.1 eV. The transitions between bands are smeared by 0.1 eV, and their lifetimes, which would smooth peaks and dips, are left out.", "A reflectance is a flat surface's at normal incidence, and the colour is that of its mirror reflection in daylight. They and ε are means over polarisations. The film is free-standing and has that mean ε, and the sunlight is AM1.5G. The sphere is far smaller than the wavelength, and a value for a range is a mean over photon energy.", "r²SCAN puts the filled d bands of Cu too high, so any transitions from them begin too low, in a true metal by some tenths of an eV.", "The lowest plasmon is taken as the first energy at which ε₁ rises through zero with an ε₂ under 2, or under 5 if that zero is sharp."], "caution": "The crystal's structure or ground state is in some doubt; see the notes after the results.", "structure": {"cell": {"a": 3.711, "c": 7.198}, "sites": [["Pd", "2a", 0, 0, 0], ["Cu", "2b", 0, 0, 0.5], ["Cu", "4d", 0, 0.5, 0.25]], "relaxed_in": "r²SCAN", "starting_structure": "a calculated one from the Alexandria database"}, "values": {"unscreened_plasma_energy_of_free_electrons_eV": 7.28, "least_unscreened_plasma_energy_over_polarisations_eV": 7.09, "polarisation_of_plasmon_and_onset": "none, as they are those of the mean ε", "lowest_plasmon_eV": null, "interband_onset_eV": null, "reflectance_percent": {"450 nm": 55, "550 nm": 61, "633 nm": 65, "650 nm": 66}, "permittivity_at_633_nm": {"ε1": -10, "ε2": 15}, "interband_ε2": {"0.5 eV": 12, "0.75 eV": 7.9, "1 eV": 11, "1.25 eV": 22, "1.5 eV": 18, "2 eV": 14, "3 eV": 9.3, "5 eV": 4.7}, "plasmonic_quality_−ε1/ε2_at_633_nm": 0.65, "colour_CIELAB": {"L*": 83, "a*": 1, "b*": 6, "C*": 6}, "sunlight_absorbed_by_an_opaque_piece_percent": 31, "daylight_through_a_10_nm_film_percent": 30, "width_of_hyperbolic_range_eV": 0.0, "absorption_of_a_small_sphere_in_water_um2_per_um3": {"400 to 700 nm": 22, "700 to 1350 nm": 4.9}, "mean_interband_ε2_from_800_to_2500_nm": 14}, "ground_state": {"method": "r²SCAN", "program": "dft", "energy_above_hull_meV_per_atom": 12, "magnetic_order": "none"}, "notes_on_the_results": {"notes": ["The free electrons' plasma energy is 7.28 eV (7.1 across c and 7.7 along c). The mean ε₁ first rises through zero at 7.43 eV, but with an ε₂ of 2.8 that is too damped to count as a plasmon. With such a loss a zero counts only if its width is under a fifth of its energy, and this one's width is 6.66 eV. The mean ε has no plasmon up to 24 eV.", "Up to 8 eV, the mean ε₂ of the transitions between bands has local peaks of 21 at 1.3 eV and 5.8 at 5.4 eV. It is already over 1 at 0.3 eV, the lowest energy that is looked at, so no onset is given.", "At 633 nm, depending on the polarisation, it reflects 66% across c and 63% along c, a contrast of 3 points.", "The absorption of a small sphere of it in water has no strong, clear peak between 0.5 and 5 eV, but rises to 81 μm² per μm³ by 5 eV. The sphere's plasmon needs ε₁ near −3.5 and a small ε₂.", "From 7.34 eV to 7.50 eV, ε₁ is negative for one polarisation and positive for another. But to count as hyperbolic it has to be larger in size than ε₂ in both, and no such range is 0.05 eV wide. Within that stretch it comes nearest at 7.41 eV, where ε is −0.06 + 2.8i across c and 0.07 + 2.8i along c.", "The remaining notes are on the crystal's structure and ground state.", "The crystal lies 12 meV per atom above another structure of this formula, one from the Materials Project in space group P4/mmm."]}, "run_times": {"this_property": ["r²SCAN single point with independent-particle optics (4 atoms, 1,152 k-points, 288-point k-mesh for the optics, 61 bands, k·p interpolation between the k-points): 39 s on 4 vCPUs (Intel Xeon)."]}}